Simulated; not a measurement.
{"formula": "CrRh8Pt2", "space_group": "C2/m", "property": "electric field gradients and quadrupole couplings", "method": {"name": "r²SCAN", "program": "dft", "known_error": "These runs use the DFT code's usual PAW data, as the ground state did."}, "notes": ["The gradients are for atoms at rest. Vzz is the tensor's principal value of largest size. A coupling is the size of eQVzz/h, for the isotope's tabulated quadrupole moment Q (Stone, IAEA, INDC(NDS)-0833, 2021). A site's number counts its element's sites in the structure's order.", "Spin–orbit coupling is left out, which can move the gradients at and beside Pt. In our tests it moved some heavy elements' by next to nothing, and Bi's in Bi₂Se₃ by over half.", "We haven't compared a gradient at Pt with measurement, so the known error doesn't cover it.", "The gradients are those of the magnetic state, whose order, uneven filling of the orbitals or slight distortion can give a site a gradient or an asymmetry that the structure's symmetry forbids. Where it makes a site's atoms differ, the largest is given. An NQR line leaves out the hyperfine field of that order, which would split it.", "The remaining notes are on the crystal's structure and ground state.", "r²SCAN puts the magnetic metals Cr, Fe and Co too low in energy beside many of their compounds, so one that has been made can seem unstable, most of all where that element is among its competing phases.", "r²SCAN can give a metal moments that are too large, or that the real one lacks, and can choose the wrong order."], "caution": "Some of these results are doubtful; see the notes after them.", "values": {"sites": {"Cr": {"Vzz_1e21_V_per_m2": -0.4, "asymmetry": 0.39, "isotope": "53Cr", "quadrupole_coupling_size_MHz": 1.46, "highest_NQR_line_MHz": 0.748}, "Rh1": {"Vzz_1e21_V_per_m2": -0.83, "asymmetry": 0.35}, "Rh2": {"Vzz_1e21_V_per_m2": 1.43, "asymmetry": 0.05}, "Rh3": {"Vzz_1e21_V_per_m2": 1.0, "asymmetry": 0.14}, "Rh4": {"Vzz_1e21_V_per_m2": -0.9, "asymmetry": 0.84}, "Pt": {"Vzz_1e21_V_per_m2": -1.17, "asymmetry": 0.27, "Vzz_axis": "at 46° to its shortest bond (to Rh)"}}}, "structure": {"cell": {"a": 13.783, "b": 3.814, "c": 6.043, "beta": 105.2}, "sites": [["Cr", "2a", 0, 0, 0], ["Rh", "4i", 0.088, 0, 0.4475], ["Rh", "4i", 0.1792, 0, 0.9108], ["Rh", "4i", 0.3679, 0, 0.8255], ["Rh", "4i", 0.4569, 0, 0.2683], ["Pt", "4i", 0.275, 0, 0.3626]], "relaxed_in": "r²SCAN", "starting_structure": "a calculated one from the Alexandria database"}, "ground_state": {"method": "r²SCAN", "program": "dft", "energy_above_hull_meV_per_atom": 33, "magnetic_order": "ferrimagnetic"}, "notes_on_the_results": {"notes": ["By Löwdin's projections in the DFT code, Pt's d orbitals hold 8.87 electrons, and dxy + dx²−y² − (dxz + dyz)/2 − dz² is +0.01, with z along the axis of Vzz. These counts move charge from anions to cations, so they compare only between sites with like neighbours, and to about 0.03 electron. A positive imbalance makes Vzz more positive, but uneven p orbitals, which aren't counted, often outweigh it.", "The gradient at Pt is what is left of large parts that cancel.", "At Cr, Rh1, Rh2, Rh3 and Rh4, a coarser mesh of k-points may change the gradient by up to a quarter, or by 0.04 × 10²¹ V/m² where it is small.", "Where the asymmetry is near 1, Vzz's sign and axis say little."]}, "run_times": {"this_property": ["r²SCAN single point with electric field gradients (11 atoms, 1,344 k-points, spin-polarised): 3.0 min on 16 vCPUs (Intel Xeon).", "r²SCAN single point with electric field gradients on a coarser k-mesh as a check (11 atoms, 600 k-points, spin-polarised): 74 s on 16 vCPUs (Intel Xeon).", "r²SCAN single point (11 atoms, 640 k-points, spin-polarised): 70 s on 16 vCPUs (Intel Xeon).", "Together these used 86 vCPU-minutes."]}}